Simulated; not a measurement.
{"formula": "NaSrFe2Cl8", "space_group": "C2/m", "property": "Bader charges", "method": {"name": "r²SCAN+U+rVV10 (U = 2.5 eV on Fe), with Bader's analysis of the density", "program": "our DFT code", "known_error": "In our tests on over 100 crystals, our DFT code's and VASP's mean charges of an element differed by 0.01 e in the median, and by about 0.3 e at most, in perchlorates, where our DFT code's match a calculation with all the electrons."}, "notes": ["Sites are numbered by element in the order of the structure's list, and are given only where an element's atoms differ by 0.05 e or more.", "A Bader charge is not an oxidation state: in a salt it's usually smaller, and in an alloy it also counts how the atoms share the space.", "Our own script averages the atoms' charges, and gives any maximum of the density on a bond between two like atoms of a non-metal or metalloid to those atoms.", "Electrons between the atoms, as in an electride, count as an atom's unless the density has a maximum there.", "The remaining notes are on the crystal's structure and ground state.", "r²SCAN+U+rVV10 can choose the wrong magnetic order, or give one to a crystal that really has none.", "With a U, an order of the d orbitals can distort a crystal far more than it really does."], "caution": "The crystal's structure or ground state is in some doubt; see the notes after the results.", "values": {"mean_charges_e": {"Na": 0.89, "Sr": 1.65, "Fe": 1.51, "Cl": -0.69}, "charges_of_unlike_sites_e": {"Cl1": -0.65, "Cl2": -0.7, "Cl3": -0.71}, "mean_basin_volumes_Å3": {"Na": 9.1, "Sr": 19.3, "Fe": 12.3, "Cl": 33.8}}, "structure": {"cell": {"a": 10.115, "b": 7.438, "c": 8.718, "beta": 91.15}, "sites": [["Na", "2a", 0, 0, 0], ["Sr", "2c", 0, 0, 0.5], ["Fe", "4i", 0.378, 0, 0.2365], ["Cl", "4i", 0.2689, 0, 0.0151], ["Cl", "4i", 0.2848, 0, 0.4713], ["Cl", "8j", 0.0078, 0.2467, 0.2418]], "relaxed_in": "r²SCAN+U+rVV10 (U = 2.5 eV on Fe)", "starting_structure": "a calculated one from the Alexandria database"}, "ground_state": {"method": "r²SCAN+U+rVV10", "program": "our DFT code", "energy_above_hull_meV_per_atom": 95, "magnetic_order": "ferromagnetic", "kind_of_order_is_decided_in_this_method": false}, "notes_on_the_results": {"notes": ["The remaining notes are on the crystal's structure and ground state.", "The crystal's relaxation moved far from the starting structure.", "The crystal's relaxation began in space group P-3m1 with 12 atoms in the primitive cell, and didn't keep that symmetry.", "The magnetic order is undecided, since the lowest states are too close to rank with confidence.", "The ground state's Fermi level lies less than 0.1 eV above a gap of about 1.2 eV, with 1 electron between them for every 12 atoms, and less than 0.1 eV below a gap of about 1.6 eV, with 1 hole between them for every 12 atoms.", "The crystal comes out as a metal with its U, which suits insulators: a U favours moments, and an order of charges or orbitals that would open a gap can be missed."]}, "run_times": {"this_property": ["Our DFT code, r²SCAN+U+rVV10 single point with Bader charges (12 atoms, 288 k-points, spin-polarised): 2.0 min on 16 vCPUs (Intel Xeon)."]}}